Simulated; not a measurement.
{"formula": "Ba7RhAu4", "space_group": "Cm", "property": "plasma frequency and Fermi velocity", "method": {"name": "r²SCAN", "program": "Our DFT code and BoltzTraP2 26.3.1", "known_error": "In our tests on 28 metals, its plasma frequencies missed the measured ones by 13% in the median and were mostly too high, most of all in the magnets Fe and FeSn, at 1.7 and 2.6 times the measured."}, "notes": ["BoltzTraP2 interpolated the bands from 2646 irreducible k-points. The sums over the Fermi surface are at 300 K, without spin–orbit coupling. The plasma frequency is Drude's, unscreened. All electrons are taken to have one mean free path λ, which isn't calculated. Correlations that make electrons heavier are left out."], "structure": {"cell": {"a": 15.367, "b": 4.568, "c": 13.832, "beta": 105.69}, "sites": [["Ba", "2a", 0, 0, 0], ["Ba", "2a", 0.068, 0, 0.5524], ["Ba", "2a", 0.2818, 0, 0.4036], ["Ba", "2a", 0.3794, 0, 0.7225], ["Ba", "2a", 0.5359, 0, 0.2629], ["Ba", "2a", 0.6895, 0, 0.8206], ["Ba", "2a", 0.7537, 0, 0.1298], ["Rh", "2a", 0.1388, 0, 0.1966], ["Au", "2a", 0.0348, 0, 0.7753], ["Au", "2a", 0.3346, 0, 0.9604], ["Au", "2a", 0.7294, 0, 0.5828], ["Au", "2a", 0.9113, 0, 0.3418]], "relaxed_in": "r²SCAN", "starting_structure": "a calculated one from the Alexandria database"}, "values": {"plasma_frequency_eV": 1.91, "rms_fermi_velocity_1e5_m_per_s": 2.8, "resistivity_times_mean_free_path_1e-16_ohm_m2": 40.6, "lowest_plasma_frequency_eV": 1.77, "highest_plasma_frequency_eV": 2.14, "resistivity_times_mean_free_path_along_best_axis_1e-16_ohm_m2": 33.7, "resistivity_times_mean_free_path_along_worst_axis_1e-16_ohm_m2": 47.3}, "ground_state": {"method": "r²SCAN", "program": "our DFT code", "energy_above_hull_meV_per_atom": 30, "magnetic_order": "none"}, "repeats": [{"of": "a sum over the Fermi surface", "report": ["Fermi surface at 300 K, on the structure that our DFT code relaxed, by BoltzTraP2 on VASP's bands in r²SCAN without spin–orbit coupling.", "The plasma frequency is 2.14 eV at 6° from the normal to the ab plane, 1.79 along b and 1.77 at 6° from a, with a root mean square of 1.91. The root-mean-square velocity is 2.80 × 10⁵ m/s. On its own k-mesh and at 300 K, this sum has 0.69 states per eV and atom at the Fermi level.", "With one mean free path for all electrons, the resistivity times that path is 33.6 × 10⁻¹⁶ Ω m² at 16° from the normal to the ab plane, 43.3 at 16° from a and 47.3 along b, with a harmonic mean of 40.5.", "Each run chooses its own uniform k-mesh, which here has 10,240 points, so part of any difference from another run may be the mesh's."], "run_times": {"this_calculation": ["BoltzTraP2, band interpolation and Boltzmann transport, 5 runs (12 atoms, 6 bands): from 3 s (50 irreducible k-points) to 30 s (2,646 irreducible k-points) on 4 vCPUs, summing to 44 s."]}}], "notes_on_the_results": {"notes": ["The plasma frequency is 2.14 eV at 6° from the normal to the ab plane, 1.79 along b and 1.77 at 6° from a, with a root mean square of 1.91. On their own k-mesh, these sums have 0.69 states per eV and atom at the Fermi level.", "The resistivity times λ is 33.7 × 10⁻¹⁶ Ω m² at 16° from the normal to the ab plane, 43.3 at 16° from a and 47.3 along b, with a harmonic mean of 40.6."]}, "run_times": {"this_property": ["Our DFT code, r²SCAN single point with band energies, 11 runs (12 atoms, 120 k-points): from 22 s (bands at 50 k-points) to 2.5 min (bands at 946 k-points) on 16 vCPUs (AMD EPYC), summing to 15 min.", "BoltzTraP2, band interpolation and Boltzmann transport, 5 runs (12 atoms, 7 bands): from 3 s (50 irreducible k-points) to 48 s (2,646 irreducible k-points) on 4 vCPUs (Intel Xeon), summing to 67 s.", "Together these used 4.0 vCPU-hours."]}}